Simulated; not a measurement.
{"formula": "NaFe2O3", "space_group": "P2_1/m", "property": "magnetic ground state among collinear orders", "method": {"name": "r²SCAN+U (U = 2.5 eV on Fe)", "program": "dft", "known_error": "On oxides and halides with a U in our tests, it told rightly whether a magnet has a net moment or is an antiferromagnet in 158 of 184, missed measured ordered moments by 0.3 μB on average, and gave an order to 10 of 11 that really have none. Its competing phases and elements may have used one too. Put on one zero, their energies agreed within 0.13 meV per atom in nine of ten, but about one magnetic run in fifty ended in another state."}, "notes": ["The moments are spins alone, and a site's is that within a sphere whose radius is about 0.4 of its atom's shortest bond.", "A label such as Fe1 counts that element's sites, in the structure's order.", "In our tests on oxides, the gap in r²SCAN with a U missed measured ones by 0.5 eV on average, and was about as often too wide as too narrow.", "With a U, an order of the d orbitals can distort a crystal far more than it really does."], "caution": "Some of these results are doubtful; see the notes after them.", "structure": {"cell": {"a": 5.401, "b": 3.051, "c": 7.703, "beta": 90.55}, "sites": [["Na", "2e", 0.2448, 0.25, 0.0037], ["Fe", "2e", 0.591, 0.25, 0.3296], ["Fe", "2e", 0.912, 0.25, 0.6657], ["O", "2e", 0.275, 0.25, 0.4964], ["O", "2e", 0.5671, 0.25, 0.7981], ["O", "2e", 0.9082, 0.25, 0.2096]], "relaxed_in": "r²SCAN+U (U = 2.5 eV on Fe)", "starting_structure": "a calculated one from the Materials Project"}, "values": {"magnetic_order": "ferrimagnetic", "kind_of_order_is_decided_in_this_method": true, "net_moment_μB_per_formula_unit": 1.0, "magnetisation_T": 0.18, "site_moments_μB": {"Fe1": 3.91, "Fe2": -3.37, "O1": 0.13, "O2": 0.22, "O3": 0.06}, "list_of_orders_from_another_structure_or_filling": [{"order": "the ground state's order (spins opposed in 2/3 of the Fe–Fe pairs at 3.05 Å, all at 3.13 Å, none at 3.16 Å, all at 4.37 Å, all at 4.41 Å and 1/3 at 5.49 Å)", "energy_meV_per_magnetic_atom": -26}, {"order": "spins opposed in 2/3 of the Fe–Fe pairs at 3.05 Å, all at 3.13 Å, none at 3.16 Å, all at 4.37 Å, all at 4.41 Å and 2/3 at 5.49 Å", "energy_meV_per_magnetic_atom": -26}, {"order": "spins opposed in none of the Fe–Fe pairs at 3.05 Å, all at 3.13 Å, all at 3.16 Å, all at 4.37 Å, all at 4.41 Å and all at 5.49 Å", "energy_meV_per_magnetic_atom": -17.6}, {"order": "spins opposed in none of the Fe–Fe pairs at 3.05 Å, all at 3.13 Å, all at 3.16 Å, all at 4.37 Å, all at 4.41 Å and none at 5.49 Å", "energy_meV_per_magnetic_atom": -17.5}, {"order": "parallel spins", "energy_meV_per_magnetic_atom": 0}]}, "ground_state": {"method": "r²SCAN+U", "program": "dft", "energy_above_hull_meV_per_atom": 15}, "notes_on_the_results": {"notes": ["By their coarse meshes of k-points, the list's energies can be several meV off.", "The runs in the list of orders had another structure, spin state or filling of the orbitals than the ground state, so their energies don't measure the coupling of its spins.", "The crystal's relaxation began in space group P-3m1 with 6 atoms in the primitive cell, and didn't keep that symmetry.", "The lowest calculated mixture of competing phases rests on the fitted energy of Fe, with which that metal's compounds are usually off by 0.1 eV for each of its atoms, and seldom by over 0.3. Alloys and other metal-rich compounds of Fe are left out in r²SCAN+U, and one of them might lower the mixture.", "Spins are parallel out to 3.05 Å, and opposed in all of the Fe1–Fe2 pairs at 3.10 Å and in none of the Fe2–Fe2 pairs at 3.13 Å. The pairs that O bridges at over 140° are Fe–O–Fe at 4.35 Å (172°) and 4.51 Å (177°), all opposed.", "This is the lowest state found from 13 collinear starts. The list's distances and energies, per Fe, are from rougher runs with fewer k-points, on the structure to which parallel spins first relaxed. With the two compared states relaxed and with the full k-points, this state lies 55 meV per Fe below parallel spins. The list leaves out further states, from −8.9 up.", "This order ends lower than in the list, after a relaxation that strains the crystal by up to 2.0% and shifts atoms by up to 0.21 Å.", "Parallel spins gain 87 meV per Fe by a distortion that changes the crystal's symmetry, to which an opposed order led, and the comparison allows for that.", "The electrons with a U may settle in several states, and this is the lowest that a search found in this cell. The orbitals with a U have less symmetry than the starting structure, and the atoms were free to follow. A run that starts from free atoms' orbitals, with high parallel spins, ends instead in a metal. That lies 4 meV per atom above the lowest state that a search of the orbitals finds, with both on a starting guess that a learned potential had relaxed and DFT hadn't."]}}